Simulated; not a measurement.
{"material": "amorphous B₇₄H₁₉C₇ at 2.103 g/cm³", "family": "covalent amorphous films", "design": {"base": "B", "second": "H", "second_percent": 19, "third": "C", "third_percent": 7, "fourth": null, "fourth_percent": 0, "packing": 92}, "nominal_atomic_percent": {"B": 74.0, "C": 7.0, "H": 19.0}, "method": "One cell of this glass, which learned potentials quenched from the melt and DFT then relaxed. One cell's values scatter about the glass's. Springs hindered gas molecules from forming while it was hot, and where there is Si they also hinder any O from bonding to C or H. The density is an input. So fast a quench leaves far more dangling bonds than a real film has, and the composition may really crystallise or unmix. VASP then calculated the cells in r²SCAN+rVV10 at one k-point, without spin. A cell counts as relaxed if no force is over 0.15 eV/Å. A learned potential proposes how the ions follow a strain or a field, and directions in which it slides are pinned. That can leave one cell's modulus a fifth too high. The moduli are Voigt's averages, an upper bound. Neighbours are counted within 0.4 Å of the sum of their covalent radii but not across four-membered rings, and their means are over the atoms other than hydrogen. The mean bond length averages each kind of bond's median, and leaves out bonds to hydrogen. The formation energy is from the elements' crystals and molecules, whose runs had their own cutoff and k-meshes, with no correction. The electrons' responses are plain r²SCAN's. The spectrum is of independent electrons on a finer mesh, with the empty bands raised by HSE06's shift. The index is at 633 nm, from ε∞ in a finite field, with that spectrum's dispersion. A defect's absorption can pull a cell's index below √ε∞.", "check_against_measurements": {"summary": "Against measurements on deposited films, at their measured densities, this method's mean error, and its root-mean-square error in a change, were: Young's modulus 15% high and 31% (9 cases, and 4 with no value); index 31% high and 76% (10 cases, and 7 with no value); dielectric constant κ 4% low and 23% (13 cases, and 1 with no value). Over amorphous materials of all sorts, they were 1% high and 2% for 50 bond lengths, and 1% high and 13% for 53 coordination numbers. The index did no better than predicting no change. No formation energy or thermal conductivity was compared.", "properties": {"Young's modulus": {"bar": "missed, with an error in a change of 31%, against a bar of 22% and 143% for predicting no change", "least_change_taken_as_resolved": "37%"}, "dielectric constant κ": {"bar": "missed, with an error in a change of 23%, against a bar of 15% and 40% for predicting no change", "least_change_taken_as_resolved": "27%"}, "mean bond length": {"bar": "missed, with an error in a change of 2.7% among films, against a bar of 2% and 22% for predicting no change", "least_change_taken_as_resolved": "4%"}, "mean coordination number": {"bar": "missed, with an error in a change of 13% (15% among films), against a bar of 10% and 69% for predicting no change", "least_change_taken_as_resolved": "17%"}}, "failed": {"refractive index": "an error in a change of 76%, against a bar of 3.5% and 18% for predicting no change"}}, "atoms_in_the_cell": {"B": 86, "C": 8, "H": 22}, "density_g_per_cm3": 2.103, "mean_coordination": 5.809, "mean_bond_length_angstrom": 1.759, "formation_energy_ev_per_atom": 0.2, "pressure_gpa": 6.772, "hse06_gap_between_levels_at_gamma_ev": 0.321, "failures": ["It gave no elastic constants. The learned potential, which proposes the ions' moves, kept sliding into other minima.", "It gave no response to a field. Its ε∞ was very uneven or far too large, as a level in the gap can make it, and is left out."], "structure_from_the_learned_potential": {"cubic_cell_side_angstrom": 9.388, "positions_angstrom": {"B": [[8.996, 3.695, 6.641], [7.432, 4.578, 6.533], [0.184, 8.654, 2.094], [0.952, 2.788, 1.907], [8.96, 2.63, 5.348], [8.749, 1.853, 1.955], [1.144, 7.629, 1.014], [8.241, 6.668, 3.475], [7.533, 5.966, 5.587], [6.413, 1.452, 3.79], [5.59, 0.386, 0.106], [3.032, 8.205, 3.707], [3.986, 2.39, 5.366], [0.584, 6.326, 3.678], [7.084, 4.447, 4.684], [6.718, 2.105, 7.432], [4.754, 3.167, 0.252], [5.701, 5.921, 4.514], [7.807, 8.289, 7.912], [1.315, 5.838, 2.155], [2.779, 8.345, 0.812], [4.84, 6.909, 3.363], [6.322, 6.907, 1.386], [6.471, 8.813, 1.352], [9.373, 6.968, 2.223], [4.967, 4.479, 1.281], [6.138, 7.206, 7.675], [5.657, 0.603, 4.964], [8.792, 3.524, 2.321], [7.955, 0.895, 3.405], [1.538, 9.189, 3.446], [4.831, 1.583, 1.061], [5.377, 1.107, 7.767], [8.306, 4.677, 1.157], [3.106, 9.334, 2.333], [9.06, 5.38, 6.222], [9.186, 1.04, 4.832], [2.659, 6.705, 1.316], [5.14, 3.752, 2.911], [2.462, 4.919, 3.364], [7.866, 4.052, 9.009], [1.642, 7.484, 4.416], [3.813, 7.744, 2.201], [6.564, 4.693, 8.081], [2.984, 6.527, 3.096], [2.221, 3.234, 2.939], [5.994, 3.6, 6.744], [1.182, 3.176, 0.103], [4.152, 3.693, 6.725], [0.273, 1.75, 8.65], [0.096, 4.71, 9.222], [5.947, 3.003, 1.48], [7.935, 2.375, 8.603], [6.561, 6.62, 3.061], [7.815, 6.136, 1.841], [4.483, 0.736, 6.143], [8.174, 0.092, 1.641], [0.815, 1.43, 0.883], [5.708, 8.067, 2.561], [7.634, 2.389, 4.429], [7.568, 2.957, 1.053], [7.33, 0.019, 0.076], [5.315, 1.982, 2.716], [6.613, 9.148, 3.721], [0.387, 4.139, 5.153], [6.069, 8.841, 8.173], [0.636, 4.413, 1.423], [7.983, 9.125, 6.302], [7.422, 7.445, 6.468], [8.519, 3.754, 3.925], [0.099, 7.975, 3.7], [1.886, 3.838, 4.574], [6.675, 8.585, 5.349], [3.713, 2.425, 3.221], [6.014, 6.97, 5.849], [7.477, 2.939, 6.114], [5.157, 2.89, 8.039], [3.84, 1.992, 7.147], [9.309, 3.361, 8.213], [8.281, 8.92, 4.539], [2.411, 2.247, 4.427], [6.392, 0.579, 6.525], [1.576, 0.024, 1.515], [8.439, 1.294, 0.395], [8.728, 5.362, 4.486], [3.595, 4.053, 2.32]], "C": [[5.53, 4.354, 4.325], [3.286, 4.918, 7.183], [1.411, 0.962, 4.543], [5.531, 5.833, 0.556], [5.877, 5.944, 8.605], [4.008, 1.185, 2.339], [2.973, 8.513, 8.644], [5.01, 3.552, 5.416]], "H": [[3.819, 2.304, 0.495], [3.794, 8.469, 4.571], [8.683, 7.773, 8.53], [3.816, 9.154, 6.263], [7.553, 7.017, 0.902], [3.439, 5.143, 8.236], [2.023, 8.305, 8.149], [1.781, 7.514, 5.597], [3.511, 5.819, 6.61], [0.518, 5.684, 8.721], [2.743, 4.822, 4.69], [3.226, 0.133, 8.368], [2.81, 1.788, 7.674], [0.7, 1.049, 7.792], [5.062, 8.663, 9.306], [0.334, 6.144, 6.826], [3.695, 7.822, 8.21], [2.226, 4.695, 7.067], [3.053, 5.915, 0.539], [0.676, 7.456, 9.341], [2.314, 3.327, 9.176], [1.71, 0.492, 5.488]]}}, "structure_relaxed_by_dft": {"cubic_cell_side_angstrom": 9.388, "positions_angstrom": {"B": [[9.056, 3.708, 6.608], [7.454, 4.572, 6.562], [0.23, 8.714, 2.11], [0.933, 2.837, 1.921], [8.954, 2.667, 5.303], [8.741, 1.895, 1.947], [1.131, 7.63, 0.999], [8.219, 6.721, 3.449], [7.667, 5.984, 5.722], [6.415, 1.465, 3.822], [5.626, 0.354, 0.152], [2.988, 8.12, 3.765], [4.09, 2.314, 5.297], [0.533, 6.37, 3.596], [7.093, 4.761, 4.689], [6.721, 2.115, 7.424], [4.697, 3.115, 0.234], [5.64, 5.937, 4.513], [7.738, 8.186, 7.976], [1.223, 5.921, 2.064], [2.82, 8.293, 0.871], [5.007, 6.818, 3.201], [6.225, 6.869, 1.402], [6.506, 8.876, 1.405], [9.296, 7.06, 2.165], [4.933, 4.453, 1.264], [6.197, 7.146, 7.65], [5.634, 0.583, 5.011], [8.737, 3.559, 2.312], [7.947, 0.884, 3.371], [1.538, 9.178, 3.444], [4.791, 1.528, 1.054], [5.353, 1.166, 7.747], [8.276, 4.713, 1.112], [3.171, 9.254, 2.387], [9.233, 5.389, 6.192], [9.165, 1.054, 4.776], [2.596, 6.646, 1.338], [5.158, 3.751, 2.885], [2.58, 4.861, 3.532], [7.867, 4.089, 8.961], [1.557, 7.526, 4.412], [3.765, 7.618, 2.309], [6.539, 4.711, 8.002], [2.609, 6.457, 3.147], [2.216, 3.25, 2.941], [6.016, 3.581, 6.692], [1.17, 3.211, 0.098], [4.164, 3.757, 6.701], [0.279, 1.767, 8.634], [0.089, 4.73, 9.208], [5.937, 3.011, 1.467], [7.931, 2.4, 8.621], [6.622, 6.642, 3.06], [7.798, 6.186, 1.764], [4.41, 0.747, 6.093], [8.229, 0.152, 1.632], [0.868, 1.475, 0.858], [5.73, 8.143, 2.578], [7.68, 2.304, 4.434], [7.551, 3.004, 1.02], [7.384, 9.379, 0.095], [5.324, 1.959, 2.73], [6.594, 9.178, 3.748], [0.402, 4.15, 5.104], [6.128, 8.946, 8.175], [0.589, 4.459, 1.429], [7.981, 9.125, 6.331], [7.486, 7.445, 6.458], [8.425, 3.815, 3.929], [0.041, 8.008, 3.685], [1.905, 3.788, 4.578], [6.685, 8.575, 5.376], [3.721, 2.393, 3.254], [6.01, 6.981, 5.867], [7.525, 2.925, 6.164], [5.127, 2.908, 8.015], [3.838, 2.007, 7.134], [9.307, 3.38, 8.19], [8.27, 8.936, 4.564], [2.409, 2.213, 4.429], [6.4, 0.499, 6.615], [1.613, 0.065, 1.524], [8.439, 1.307, 0.389], [8.781, 5.402, 4.473], [3.579, 3.992, 2.272]], "C": [[5.487, 4.391, 4.306], [3.283, 4.971, 7.143], [1.394, 0.951, 4.561], [5.434, 5.847, 0.55], [5.836, 5.922, 8.621], [4.048, 1.123, 2.38], [3.061, 8.475, 8.704], [5.04, 3.527, 5.407]], "H": [[3.794, 2.225, 0.436], [3.733, 8.293, 4.659], [8.539, 7.582, 8.62], [3.737, 9.179, 6.284], [7.474, 7.098, 0.914], [3.521, 5.29, 8.16], [2.1, 8.366, 8.194], [1.629, 7.505, 5.599], [3.389, 5.846, 6.492], [0.51, 5.715, 8.719], [2.87, 4.628, 4.814], [3.408, 0.074, 8.437], [2.789, 1.801, 7.641], [0.652, 1.042, 7.763], [5.202, 8.539, 9.055], [0.562, 6.125, 6.764], [3.713, 7.712, 8.271], [2.229, 4.68, 7.158], [2.993, 5.843, 0.567], [0.702, 7.542, 9.299], [2.303, 3.371, 9.172], [1.695, 0.461, 5.503]]}}, "run_times": ["melt and quenches on learned NEPs in LAMMPS, and an anneal on PET-MAD-S 1.6, 6 runs (114 to 116 atoms): 5,991 to 7,577 s each on 4 vCPUs (AMD EPYC).", "r²SCAN+rVV10 relaxation in VASP, 6 runs (114 to 116 atoms): 409 to 825 s each on 16 vCPUs (AMD EPYC, Intel Xeon).", "r²SCAN response to a field in VASP, 3 runs (116 atoms): 445 to 859 s each on 16 vCPUs (AMD EPYC, Intel Xeon).", "r²SCAN+rVV10 force constants in VASP, with no result: 448 s on 16 vCPUs (AMD EPYC).", "r²SCAN+rVV10 elastic constants in VASP, with no result: 442 s on 16 vCPUs (AMD EPYC).", "HSE06 levels in VASP, 4 runs (114 to 116 atoms): 45 to 62 s each on 16 vCPUs (AMD EPYC, Intel Xeon).", "r²SCAN optical spectrum in VASP, 4 runs (114 to 116 atoms): 159 to 215 s each on 16 vCPUs (AMD EPYC, Intel Xeon).", "r²SCAN+rVV10 force constants in VASP, 2 runs (116 atoms): 439 to 626 s each on 16 vCPUs (AMD EPYC, Intel Xeon).", "r²SCAN+rVV10 elastic constants in VASP, 5 runs (114 to 116 atoms): 762 to 1,670 s each on 16 vCPUs (AMD EPYC, Intel Xeon).", "r²SCAN response to a field in VASP, with no result: 1,962 s on 16 vCPUs (AMD EPYC)."]}